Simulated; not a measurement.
{"formula": "Ba2Pt4Bi3Sb", "space_group": "P-4m2", "property": "Mössbauer parameters", "of": {"nucleus": "121Sb"}, "method": {"name": "r²SCAN+rVV10", "program": "dft", "known_error": "In our tests its isomer shifts missed 16 measured ones by 0.5 mm/s on average, and its quadrupole couplings missed 83 measured ones of various elements, three of them Sb's, by 10% in the median."}, "notes": ["The parameters are for atoms at rest. Velocities are for the γ ray of 37.13 keV. The coupling is eQVzz, for the ground level's tabulated quadrupole moment Q of −543 mb (Stone, IAEA, INDC(NDS)-0833, 2021).", "The isomer shift is against InSb, from the density at the nucleus by a straight line that is fitted to the measured shifts of 16 sites. In our tests that line put InSb itself at +0.47 mm/s, and not at zero. How well it ranks similar crystals hasn't been tested.", "Spin–orbit coupling is left out, which can move the gradients at and beside Pt, Bi and Sb. In our tests it moved some heavy elements' by next to nothing, and Bi's in Bi₂Se₃ by over half."], "values": {"sites": {"Sb": {"isomer_shift_mm_per_s": -0.12, "quadrupole_coupling_mm_per_s": 5.42, "Vzz_1e21_V_per_m2": -12.4, "asymmetry": 0, "Vzz_axis": "along c"}}}, "structure": {"cell": {"a": 4.902, "c": 10.646}, "sites": [["Ba", "2g", 0, 0.5, 0.2435], ["Pt", "1a", 0, 0, 0], ["Pt", "1b", 0.5, 0.5, 0], ["Pt", "2g", 0, 0.5, 0.6159], ["Bi", "1c", 0.5, 0.5, 0.5], ["Bi", "2g", 0, 0.5, 0.8762], ["Sb", "1d", 0, 0, 0.5]], "relaxed_in": "r²SCAN+rVV10", "starting_structure": "a calculated one from the Alexandria database"}, "ground_state": {"method": "r²SCAN+rVV10", "program": "dft", "energy_above_hull_meV_per_atom": 34, "magnetic_order": "none"}, "notes_on_the_results": {"notes": ["By Löwdin's projections, Sb's valence shell holds 1.64 s and 3.37 p electrons, of which the p orbital along the axis of Vzz holds 1.22 electrons, and the two across it 1.07 each on average. These counts move charge from anions to cations, so they compare only between sites with like neighbours, and to about 0.03 electron. In our tests an imbalance of under 0.2 electron followed the gradient poorly. In a few test crystals an s electron was worth about −19 mm/s of shift, and a p electron +1."]}, "run_times": {"this_property": ["r²SCAN+rVV10 single point with electric field gradients, 2 runs (10 atoms): 16 s (726 k-points) and 29 s (1,568 k-points) on 16 vCPUs (AMD EPYC).", "r²SCAN+rVV10 single point (10 atoms, 384 k-points): 56 s on 4 vCPUs (AMD EPYC).", "Together these used 16 vCPU-minutes."]}}